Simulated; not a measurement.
{"subject": "Segregation of H to the coincidence interface of Ru(0001) with two sheets of graphene", "series": ["Guests at the coincidence interface of Ru(0001) with two sheets of graphene, in which the guest changes", "H at the interfaces of Ru (hcp), in which the other material or the faces that meet changes"], "method": "Plane-wave PAW r²SCAN+rVV10, at a cutoff of 510 eV, with no spin–orbit coupling, zero-point energy or entropy. The periodic cell has 155 sites and one guest for every 0.82 nm² of the interface, 9.7 Å from its images. Its size is fixed, and its second interface, whose atoms are held, is 15.4 Å away across the Ru. The learned potential PET-MAD proposed forms at the interface from 68 starts. r²SCAN+rVV10 relaxed 7 of those forms, mostly the likeliest to be lowest. The perfect crystal, in a cell of 96 sites, was searched likewise. The starts had the guest both on sites and in holes, and an atom that it replaces goes to the perfect crystal. A guest beside a vacancy wasn't tried, and a large one may lie lower there. Nor was it tried on the sites of the C or inside that, where it may lie lower. Relaxations ran to 0.015 eV/Å, looser than the program's default, on 6 k-points with a Gaussian smearing of 0.25 eV. Each energy is a single point on 31 k-points, at a smearing of 0.15 eV, with a search for lower electronic states, extrapolated to no smearing. In those the program solves a few k-points and interpolates to the rest, which isn't its default, and the search's trials take a coarser mesh. The other cells' meshes are about as dense. The other methods are such single points on r²SCAN+rVV10's lowest structures, scaled to their own volume of Ru: rev-vdW-DF2 (480 eV, lengths × 1.0054) and RPBE+D4 (480 eV, lengths × 1.0022). Neighbours are an element's atoms up to 1.25 times as far as its nearest. A segregation energy is a form's energy less that of the guest's lowest form in the perfect crystal, so a negative one means that the interface binds it. Whether the guest would dissolve or precipitate isn't tested.", "known_errors": "In our tests on 6 cases at interfaces, twice the area moved the lowest segregation energy by 0.04 eV on average (8% of the mean size, and at most 0.11 eV), and the change in the work of separation by 0.07 eV on average (8% of the mean size, and at most 0.18 eV). Harder searches on other potentials found a form over 0.05 eV lower, in the bulk or at the interface, in none of 20 random cases, and on the faces in 4 of 20. None of those tests had a compound wire or SiO2. ", "lab_check": "Too few measurements could be compared to pass or fail our segregation energies at interfaces. Against the only one, a loosely measured enthalpy at Al's interface with Al₂O₃, r²SCAN bound the guest too weakly, by 57% of the measured size.", "clean_interface": {"method": "r²SCAN+rVV10", "surface_cells_of_wire_and_partner": [13, 16], "angle_between_their_shortest_lattice_vectors_deg": 13.9, "wire_strain_percent": 0, "partner_principal_strains_percent": [-1.0, -1.0], "wire_thickness_A": 15.4, "partner_thickness_A": 6.3, "wire_atoms_in_a_full_layer": 13, "wire_atoms_added_at_the_interface": 0, "wires_outer_layers": [{"atoms": 13, "spacing_from_the_partners_first_layer_A": 2.46}], "pairs_across_the_interface": {"Ru-C": {"shortest_A": 2.22, "within_2.66_A": {"pairs_per_nm2": 19.5, "mean_A": 2.38}}}, "work_of_separation_J_m2": 0.72, "work_of_parting_one_layer_within_the_wire_J_m2": 6.76, "found_by": "learned potentials' searches over translations and the number of the wire's atoms, with the lowest forms relaxed in r²SCAN+rVV10. The orientation and termination were chosen, and the interface was kept sharp."}, "doubts": ["Some of these results are doubtful; see the notes after them."], "in_the_perfect_crystal": [{"form": "interstitial", "r²SCAN+rVV10": {"nearest_site_of_the_clean_cell_A": 1.88, "guest_to_neighbours_A": {"Ru": [1.92, 1.93, 1.93, 1.93, 1.93, 1.93]}, "guest_Voronoi_volume_A3": 7.1, "largest_move_of_the_host_A": 0.04, "guest_Bader_charge_e": -0.23, "guest_Hirshfeld_moment_muB": 0.0}, "rev-vdW-DF2": {"guest_Hirshfeld_moment_muB": 0.0}, "RPBE+D4": {"guest_Hirshfeld_moment_muB": 0.0}}, {"form": "interstitial", "r²SCAN+rVV10": {"nearest_site_of_the_clean_cell_A": 1.63, "guest_to_neighbours_A": {"Ru": [1.73, 1.73, 1.73, 1.73]}, "guest_Voronoi_volume_A3": 7.9, "largest_move_of_the_host_A": 0.1, "guest_Bader_charge_e": -0.28, "guest_Hirshfeld_moment_muB": 0.0, "above_the_lowest_eV": 0.51}}], "at_the_interface": [{"form": "interstitial, 0.4 Å from the plane", "such_places_per_nm2": 1.22, "r²SCAN+rVV10": {"nearest_site_of_the_clean_cell_A": 1.78, "guest_to_neighbours_A": {"Ru": [1.81, 1.81, 1.81], "C": [2.22, 2.52, 2.52, 2.52]}, "guest_Voronoi_volume_A3": 9.5, "largest_move_of_the_host_A": 0.09, "guest_Bader_charge_e": -0.26, "guest_Hirshfeld_moment_muB": 0.0, "segregation_energy_eV": -0.49}, "rev-vdW-DF2": {"guest_Hirshfeld_moment_muB": 0.0}, "RPBE+D4": {"guest_Hirshfeld_moment_muB": 0.0}}, {"form": "interstitial, 0.5 Å from the plane", "such_places_per_nm2": 3.66, "r²SCAN+rVV10": {"nearest_site_of_the_clean_cell_A": 1.7, "guest_to_neighbours_A": {"Ru": [1.78, 1.78, 1.81], "C": [2.28, 2.42, 2.62, 2.68]}, "guest_Voronoi_volume_A3": 9.3, "largest_move_of_the_host_A": 0.28, "guest_Bader_charge_e": -0.24, "guest_Hirshfeld_moment_muB": 0.0, "segregation_energy_eV": -0.34}}, {"form": "interstitial, 0.4 Å from the plane", "such_places_per_nm2": 3.66, "r²SCAN+rVV10": {"nearest_site_of_the_clean_cell_A": 1.74, "guest_to_neighbours_A": {"Ru": [1.79, 1.8, 1.81], "C": [2.21, 2.39, 2.57, 2.59]}, "guest_Voronoi_volume_A3": 9.3, "largest_move_of_the_host_A": 0.69, "guest_Bader_charge_e": -0.26, "guest_Hirshfeld_moment_muB": 0.0, "segregation_energy_eV": -0.27}}, {"form": "interstitial, 2.1 Å from the plane", "such_places_per_nm2": 3.66, "r²SCAN+rVV10": {"nearest_site_of_the_clean_cell_A": 1.79, "guest_to_neighbours_A": {"Ru": [1.87, 1.88, 1.88, 1.92, 1.96, 2.01]}, "guest_Voronoi_volume_A3": 7.1, "largest_move_of_the_host_A": 0.09, "guest_Bader_charge_e": -0.19, "guest_Hirshfeld_moment_muB": 0.0, "segregation_energy_eV": 0.15}}, {"form": "in place of Ru, 1.5 Å from the plane (the tightest site)", "such_places_per_nm2": 1.22, "r²SCAN+rVV10": {"site_without_the_guest": {"neighbours": "4 C at a mean 2.60 Å and 9 Ru at a mean 2.65 Å", "Voronoi_volume_A3": 12.8}, "guest_off_that_site_A": 1.15, "guest_to_neighbours_A": {"Ru": [1.8, 1.84]}, "guest_Voronoi_volume_A3": 11.7, "largest_move_of_the_host_A": 0.17, "guest_Bader_charge_e": -0.18, "guest_Hirshfeld_moment_muB": 0.0, "segregation_energy_eV": 0.76}}], "lowest_form": {"segregation_energy_eV": {"r²SCAN+rVV10": -0.49, "rev-vdW-DF2": -0.5, "RPBE+D4": -0.35}, "agreement": "The methods agree on the sign. In r²SCAN+rVV10, rev-vdW-DF2 and RPBE+D4 the interface binds the guest. They span 0.15 eV, or 30% of the largest."}, "cohesion": {"method": "The cell is parted between its two materials by 13 Å of vacuum, with a dipole correction, and relaxed. The change in the work of separation is the guest's energy on the faces less that in its lowest form at the interface (Rice and Wang's measure), so a positive one strengthens it and a negative one embrittles it. This is ideal brittle parting, with no plasticity, and it matters only as far as the guest gathers there. r²SCAN+rVV10 relaxed 4 of the potential's forms on the faces. The two materials stay joined at the cell's second interface.", "lab_check": "This sort missed its lab check, of the sign of a guest's effect on adhesion. With the guest in the lowest form that counted on either face, r²SCAN (in some cases r²SCAN+rVV10) had the right sign in 12 of 13 cases where it lowers a measured adhesion, and in 6 of 11 where it raises one (3 of 11 before we found values on oxides' faces unsound, and stopped counting them). With the guest kept on the wire's face those were 9 of 13 and 9 of 11. Most of the measurements are loose, and a bare face can be far more reactive than a real one.", "with_the_guest_on_the_face_of_the_wire": {"form": "added, 1.1 Å beyond the outermost plane of the face of Ru", "r²SCAN+rVV10": {"guest_to_neighbours_A": {"Ru": [1.9, 1.9, 1.9]}, "largest_move_of_the_host_A": 0.05, "guest_Bader_charge_e": -0.29, "guest_Hirshfeld_moment_muB": 0.0, "change_in_work_function_eV": 0.01, "segregation_energy_eV": -0.97}, "rev-vdW-DF2": {"guest_Hirshfeld_moment_muB": 0.0}, "RPBE+D4": {"guest_Hirshfeld_moment_muB": 0.0}, "change_in_work_of_separation_eV_per_guest": {"r²SCAN+rVV10": -0.48, "rev-vdW-DF2": -0.43, "RPBE+D4": -0.4}, "at_this_coverage": {"r²SCAN+rVV10": {"J_m2": -0.09, "percent_of_the_clean_work": -13.0}}, "agreement": "The methods agree on the sign. In r²SCAN+rVV10, rev-vdW-DF2 and RPBE+D4 it lowers the work of separation of the interface. They span 0.08 eV, or 17% of the largest."}, "with_the_guest_on_the_face_of_the_other_material": {"form": "added, 1.6 Å beyond the outermost plane of the face of C", "r²SCAN+rVV10": {"guest_to_neighbours_A": {"C": [1.12]}, "largest_move_of_the_host_A": 0.54, "guest_Bader_charge_e": 0.03, "guest_Hirshfeld_moment_muB": 0.06, "change_in_work_function_eV": -0.14, "segregation_energy_eV": 1.23}, "rev-vdW-DF2": {"guest_Hirshfeld_moment_muB": 0.0}, "RPBE+D4": {"guest_Hirshfeld_moment_muB": 0.04}, "change_in_work_of_separation_eV_per_guest": {"r²SCAN+rVV10": 1.72, "rev-vdW-DF2": 1.71, "RPBE+D4": 1.92}, "at_this_coverage": {"r²SCAN+rVV10": {"J_m2": 0.34, "percent_of_the_clean_work": 46.7}}, "agreement": "The methods agree on the sign. In r²SCAN+rVV10, rev-vdW-DF2 and RPBE+D4 it raises the work of this parting, which isn't the easiest. They span 0.21 eV, or 11% of the largest."}}, "structure": {"about": "The lowest form at the interface, relaxed in r²SCAN+rVV10, in Å, from the guest outwards. The interface is normal to z.", "cell": [[9.439, 2.335, 0.0], [-6.742, 7.006, 0.0], [-5.394, 1.557, 21.679]], "atoms": "H 0.00 0.00 0.00; Ru 1.36 0.78 -0.90; Ru -1.36 0.79 -0.90; Ru 0.00 -1.57 -0.90; C 0.00 0.00 2.22; C -0.34 1.36 2.09; C -1.01 -0.98 2.09; C 1.36 -0.39 2.09; C -1.68 1.73 1.84; C -0.66 -2.33 1.84; C 2.34 0.59 1.85; C 0.67 2.32 1.86; C -2.35 -0.59 1.86; C 1.68 -1.74 1.86; Ru 0.02 3.13 -0.85; Ru 2.70 -1.58 -0.85; Ru -2.72 -1.55 -0.85; Ru 0.00 1.56 -2.90; Ru 1.36 -0.78 -2.90; Ru -1.36 -0.78 -2.90; C -2.68 0.76 1.76; C 2.01 1.94 1.76; C 0.68 -2.71 1.76; C 0.33 3.66 1.50; C -3.34 -1.55 1.50; C 3.01 -2.12 1.50; C -2.02 3.08 1.52; C -1.66 -3.29 1.52; C 3.68 0.21 1.52; Ru 4.04 0.76 -0.82; Ru -1.36 -3.88 -0.82; Ru -2.68 3.12 -0.82; Ru 2.70 3.09 -0.87; Ru -4.03 0.80 -0.87; Ru 1.32 -3.89 -0.87; Ru 2.71 1.56 -2.93; Ru -0.01 -3.13 -2.93; Ru -2.71 1.57 -2.93; C -4.02 1.15 1.39; C -1.01 4.07 1.44; C -3.02 -2.91 1.44; C 4.03 -1.16 1.44; Ru 4.04 -0.77 -2.91; Ru 1.35 3.89 -2.91; Ru 2.70 -3.12 -2.91; Ru -4.05 -0.78 -2.91; C -3.36 3.50 1.40; C -4.72 -1.18 1.40; C 0.00 0.00 5.16; C -4.38 2.53 1.36; C -5.06 0.19 1.36; Ru 1.35 0.78 -5.04; Ru 0.00 -1.56 -5.04; Ru -1.35 0.78 -5.04; C 1.01 0.97 5.09; C -1.35 0.39 5.09; C 0.34 -1.37 5.09; C 0.68 2.33 5.02; C 2.36 0.58 5.02; C -1.69 1.75 5.02; C 1.68 -1.76 5.02; C -2.36 -0.58 5.02; C -0.68 -2.34 5.02; Ru 5.39 -1.56 -0.90; C -0.68 2.72 5.01; C 2.70 -0.78 5.01; C -2.02 -1.95 5.01; C 5.39 -1.56 1.33; Ru 2.70 -1.56 -5.04; Ru 0.00 3.12 -5.04; Ru -2.70 -1.56 -5.04; C 1.69 3.30 4.91; C 2.02 -3.12 4.91; C -3.71 -0.19 4.91; C 3.37 1.56 4.91; C -3.04 2.14 4.91; C -0.34 -3.70 4.91; Ru -5.39 1.56 -2.93; C -4.05 1.17 4.85; C -1.01 4.08 4.93; C 4.04 -1.17 4.93; C -3.03 -2.92 4.93; Ru 4.05 0.77 -5.04; Ru 1.35 -3.89 -5.05; Ru 2.69 3.12 -5.05; Ru -4.05 0.77 -5.05; C -5.73 2.95 1.39; C -6.43 0.57 1.39; Ru 5.39 -3.13 -2.91; C -4.72 -1.17 4.89; C -3.37 3.50 4.89; C 4.38 -2.53 4.92; C 5.06 -0.20 4.92; C -6.74 1.95 1.36; Ru 0.00 1.56 -7.17; Ru -1.35 -0.78 -7.17; Ru 1.35 -0.78 -7.17; Ru 6.75 -0.78 -2.91; C -5.39 1.56 4.81; Ru 4.04 -3.89 -5.04; Ru 5.39 -1.56 -5.04; Ru 0.00 -3.11 -7.17; Ru 2.70 1.56 -7.17; Ru -2.70 1.56 -7.17; C -6.40 0.58 4.85; C -5.73 2.92 4.85; Ru 0.00 0.00 8.19; Ru 4.04 -0.78 -7.17; Ru 2.70 -3.11 -7.18; C -8.09 2.34 1.40; C 6.74 -1.95 4.92; Ru 2.70 0.00 8.20; Ru -1.35 2.34 8.20; Ru -1.35 -2.34 8.20; Ru 1.35 2.35 8.20; Ru 1.36 -2.34 8.20; Ru -2.71 -0.01 8.20; Ru -5.39 1.56 -7.17; Ru 5.40 1.56 -7.18; Ru 0.00 -1.56 -9.30; Ru 1.35 0.78 -9.30; Ru -1.35 0.78 -9.30; Ru -4.04 2.33 8.21; Ru -4.05 -2.34 8.21; Ru 5.39 -3.11 -7.17; Ru 8.08 -1.56 -5.04; C -8.09 2.33 4.89; Ru 2.70 -1.56 -9.30; Ru -2.69 4.66 8.21; Ru -5.40 0.00 8.21; Ru 6.74 -0.78 -7.17; Ru 4.04 0.78 -9.30; Ru 1.35 -3.89 -9.30; Ru 2.70 3.11 -9.30; Ru -4.05 0.78 -9.30; Ru 1.35 0.78 10.24; Ru -1.35 0.78 10.24; Ru 0.00 -1.56 10.24; Ru 0.00 3.11 10.24; Ru 2.70 -1.56 10.24; Ru -2.70 -1.56 10.24; Ru 4.04 -3.89 -9.30; Ru 5.39 -1.56 -9.31; Ru -6.74 2.34 8.21; Ru -2.69 3.11 10.25; Ru -4.05 0.77 10.25; Ru 8.09 -3.12 -7.18; Ru 6.74 0.78 -9.30; Ru -5.40 -1.56 10.25; Ru 5.39 -1.56 10.25; Ru -5.39 3.11 10.25; Ru 6.74 -3.89 -9.30; Ru -6.75 0.78 10.25; Ru 8.09 -1.56 -9.30; Ru -9.44 2.34 8.21; Ru -8.09 3.12 10.25"}, "notes_on_the_results": {"doubts": ["In RPBE+D4, at the interface, the program questioned a state or an energy (dispersion_reference_change)."]}, "run_times": ["r²SCAN+rVV10 stresses of the perfect crystal, for its lattice, in the DFT code (2 atoms): 25 s on 16 vCPUs (AMD EPYC).", "relaxations with the learned potential PET-MAD, which propose the guest's sites, 3 runs (96 to 155 atoms): 92 to 540 s each on 16 vCPUs (AMD EPYC).", "r²SCAN+rVV10 relaxation, 16 runs (96 to 156 atoms): 89 to 1,334 s each on 8 vCPUs (AMD EPYC, Intel Xeon).", "r²SCAN+rVV10 single point, with a search for lower electronic states, in the DFT code, 3 runs (96 to 97 atoms): 880 to 1,673 s each on 8 vCPUs (Intel Xeon).", "rev-vdW-DF2 stresses of the perfect crystal, for its lattice, in the DFT code (2 atoms): 16 s on 16 vCPUs (AMD EPYC).", "rev-vdW-DF2 single point, with a search for lower electronic states, in the DFT code, 2 runs (96 to 97 atoms): 402 to 574 s each on 8 vCPUs (AMD EPYC).", "RPBE+D4 stresses of the perfect crystal, for its lattice, in the DFT code (2 atoms): 14 s on 16 vCPUs (AMD EPYC).", "RPBE+D4 single point, with a search for lower electronic states, in the DFT code, 2 runs (96 to 97 atoms): 520 to 806 s each on 8 vCPUs (AMD EPYC).", "r²SCAN+rVV10 single point, with a search for lower electronic states, in the DFT code, 7 runs (155 to 156 atoms): 568 to 2,260 s each on 16 vCPUs (AMD EPYC, Intel Xeon).", "rev-vdW-DF2 single point, with a search for lower electronic states, in the DFT code, 5 runs (155 to 156 atoms): 29 to 45 s each on one H200.", "RPBE+D4 single point, with a search for lower electronic states, in the DFT code, 5 runs (155 to 156 atoms): 27 to 44 s each on one H200.", "r²SCAN+rVV10 relaxation, 8 runs (155 to 156 atoms): 23 to 43 s each on one H200.", "r²SCAN+rVV10 single point, with a search for lower electronic states, in the DFT code, 3 runs (156 atoms): 60 to 110 s each on one H200."]}